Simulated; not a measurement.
{"formula": "CaAg2SiTe4", "space_group": "I222", "property": "orbital make-up of the electronic states", "method": {"name": "r²SCAN+rVV10, with Löwdin's projections of the states", "program": "our DFT code", "known_error": "In our tests on 61 crystals, our DFT code and VASP agreed within 0.05 eV on a centre and 1 point on a share nine times in ten, but another choice of orbitals often changes a share by 10 to 60% of itself, and typically moves a centre by 0.1 eV, or by 0.3 for an early metal's d and 0.7 for a metal's p."}, "notes": ["Our DFT code projects the states on free atoms' orbitals, made orthogonal by Löwdin's method, and our own script averages over energy, so counts and shares are approximate.", "A shell's centre is the mean energy of the middle 80% of its filled states, over all its element's atoms, and its marks are the means around their 10% and 90% points. Its count includes its share of the bonds, so a formally empty shell has one too.", "Energies are from the Fermi level, and states are counted down to −12 eV, or −17 for Si 3p, Te 5s and Te 5p. A shell may have gaps between its marks, so its centre is a mean and needn't be a level. Weight in a distant band can pull a mark far out, and the centre too.", "Densities of states are of both spins, and are converged to about 5%, except beside narrow peaks and in dips. Those at the Fermi level are averaged over about 0.1 eV, so beside a steep edge they take in its tail.", "The rest of the states lies in shells that aren't named, such as most elements' outer s, or in no orbital, as between the atoms. Most metals' empty p shells aren't projected on, so their neighbours' counts and shares take in part of that weight.", "The empty d shell of Ca is projected on for the shares, and not for the counts.", "The d shell of Ca is wide enough to take in part of the neighbours' states, so its weight at the Fermi level can be too high.", "These states are calculated without spin–orbit coupling, which would split Te 5p.", "The remaining notes are on the crystal's structure and ground state.", "r²SCAN+rVV10 puts Cu's and Ag's filled d levels too high, so such a compound's gap is typically 0.6 to 1.1 eV too narrow, and can close."], "structure": {"cell": {"a": 7.522, "b": 7.887, "c": 7.908}, "sites": [["Ag", "4g", 0, 0.3125, 0], ["Ca", "2b", 0.5, 0, 0], ["Si", "2c", 0, 0, 0.5], ["Te", "8k", 0.1938, 0.1814, 0.3131]], "relaxed_in": "r²SCAN+rVV10", "starting_structure": "a calculated one from the Alexandria database"}, "values": {"filled_shells": {"Ag 4d": {"electrons_per_atom": 9.8, "centre_eV": -4.86, "lower_mark_eV": -5.7, "upper_mark_eV": -3.6}, "Si 3p": {"electrons_per_atom": 2.5, "centre_eV": null, "lower_mark_eV": null, "upper_mark_eV": -3.1}, "Te 5s": {"electrons_per_atom": 1.8, "centre_eV": -12.01, "lower_mark_eV": -13.4, "upper_mark_eV": -7.3}, "Te 5p": {"electrons_per_atom": 4.7, "centre_eV": -3.54, "lower_mark_eV": -6.2, "upper_mark_eV": -1.6}}, "states_at_the_fermi_level_per_eV_per_atom": 0.031, "mean_states_per_eV_per_atom_in_ranges_from_the_fermi_level": {"−1.5 to 0 eV": 0.17, "−0.3 to 0 eV": 0.03, "0 to 0.3 eV": 0.034, "0 to 1.5 eV": 0.29}, "shares_at_the_fermi_level_percent": {"Te 5p": 56, "Ag 4d": 10, "Ca 3d": 7, "Si 3p": 1, "the rest": 26}, "states_at_the_fermi_level_per_eV_per_atom_of_its_element": {"Ag 4d": 0.012, "Ca 3d": 0.017, "Si 3p": 0.003, "Te 5s": 0.0, "Te 5p": 0.034}}, "ground_state": {"method": "r²SCAN+rVV10", "program": "our DFT code", "energy_above_hull_meV_per_atom": 70, "magnetic_order": "none"}, "notes_on_the_results": {"notes": ["Part of Si 3p lies far down, among the s bands, which pull its lower mark down to −12.2 eV, and can pull its centre too, which comes out at −6.19 eV, so neither is given as a value.", "Within 1.5 eV of the Fermi level the density of states, per eV and atom and averaged over about 0.1 eV, is highest (0.64) at the upper end of that range. Within 1.5 eV of the Fermi level it is lowest (0.023) at +0.05 eV."]}, "run_times": {"this_property": ["Our DFT code, r²SCAN+rVV10 single point with density of states, 2 runs (8 atoms, 6×6×6 k-mesh, 12×12×12 k-mesh for the density of states): 46 to 47 s each on 16 vCPUs (AMD EPYC).", "Of these, the runs added for the analysis of the shells (methods run: r²SCAN+rVV10) used 12 vCPU-minutes.", "Of these, the runs added for the analysis of the Fermi level (methods run: r²SCAN+rVV10) used 13 vCPU-minutes.", "A calculation may also rest on runs that weren't added for it."]}}